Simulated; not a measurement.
{"step": "AlH3(N(CH3)3)* → AlH2(N(CH3)3)* + H*", "covered_by": "PF3*, 2 in the cell, or 1.9 a nm²", "face": "RuAl(100)", "about": "Part of a network of reactions for the thermal atomic layer deposition of RuAl on itself. The slab was cut from the crystal at rev-vdW-DF2's lattice (a = 2.993 Å), and is 8.8 Å thick, with its lowest 57% of atoms held and Al outermost. In rev-vdW-DF2 it had the lowest surface energy of 8 endings of 5 low-index faces that aren't polar, each in its smallest cell, at chemical potentials midway between those of the film's equilibria with its two neighbouring solids. In rev-vdW-DF2's tests of this slab with Cl, CO and an adatom, a finer k-mesh than the energies' moved an energy of adsorption by up to 0.02 eV (0.9%), a wider cell (where the site was the same) by 0.02 eV (0.9%), and more held layers by 0.02 eV (1.2%), where the percentages are of those energies' mean size.", "method": "Plane-wave PAW DFT in our DFT code. rev-vdW-DF2 made the structures and vibrations, from starts that learned potentials proposed, and r²SCAN+rVV10, optB88-vdW and RPBE are single points on those structures. optB88-vdW is close kin to rev-vdW-DF2, so their agreement shows little. RPBE has no dispersion, so it binds large fragments too weakly, to the slab and to each other. A star marks what is adsorbed. Energies are electronic, with no zero-point energy unless they say so. PET-MAD ran with D3 dispersion. The slab is Al48Ru36, with its lowest 48 atoms held, in a cell of 1.07 nm² by 25 Å, with a dipole correction. Its k-mesh is 2×2 shifted for structures and 3×3 for energies, which are extrapolated from a Gaussian smearing of 0.2 eV. Each energy had a search for lower electronic states. rev-vdW-DF2's also tested for a magnet, and the other methods have spin only where it found one. In a bond or a structure the slab's atoms are marked (s) and the layer's (l), and z is from the slab's highest atom under the layer alone. Atoms count as bonded within 1.22 times the sum of their covalent radii plus 0.1 Å, and hollows of different stacking aren't told apart. Wavenumbers are with the slab held still, so by the reduced mass the stretch of a bond to one of its atoms is too low, by up to about half where that atom is much the lighter. The layer is held still too, so the stretch of a heavy atom's bond to one of its light atoms can be several times too low. The layer's copies are spectators, and whatever the equation names is added to them. Every structure has that same count, which stay whole on the slab but are arranged anew, and its energy is taken against the layer alone, as its own search arranged it, which needn't be the lowest way. What is added can squeeze the spectators into the rest of a small cell, which can cost more than on a wide face at this coverage. Only a metal atom that is added, bare or in a complex, may bond to spectators, and not if one of its ligands is their like. Any other bond to one counts as another species, and so as another step. Whether such a layer would form, or last at a process's temperature, isn't tested here. Each reactant and product is at its lowest found, in a cell of its own with the whole layer. But AlH3(N(CH3)3)* was sought by landing the free molecule, so a lower form may lie behind a barrier. A path may pass through such a form, and the values still count from the given one.", "the_layer_alone_in_rev-vdW-DF2": {"copies_by_their_bonds": {"F to 1 Al (×2); P to 4 Al": 2}}, "search": "The learned potential PET-MAD began 18 scans and 40 guesses with the bonds half made, tried tops in 80 further arrangements of the spectators, and refined the lowest.", "known_errors": ["Against 15 barriers of small molecules on Ru, Rh, Ir and NiAl, derived from measurements (three are those of functionals that match molecular beams, one of them RPBE), the mean absolute error was 0.41 eV (46% of the mean size) in rev-vdW-DF2, 0.50 (55%) in r²SCAN+rVV10, 0.35 (39%) in optB88-vdW and 0.16 (18%) in RPBE. On average rev-vdW-DF2 put the 7 from the gas 0.56 eV (77%) too low, the 5 splittings on the surface 0.29 eV (31%) too low and the 3 recombinations 0.28 eV (22%) too high. In rev-vdW-DF2, 29 differences between them of over 0.2 eV (0.87 on average) were 58% off, and 86% had the right sign. So rev-vdW-DF2 missed our pass mark (0.2 eV and 25%, with differences under 50% off and 85% right in sign). RPBE met it. Trends between faces are barely tested. No measured case had a halogen, a precursor or a large ligand, or was on Mo or a silicide.", "In all 26 whole reactions that were checked against tabulated enthalpies (of metal halides, carbonyls and RuO₄), all four methods put the way from the gaseous precursor to the film too far uphill, by a mean 1.6 to 1.9 eV a molecule (47% to 57% of the mean size). Their spread doesn't show this error, and how it's shared among the steps is unknown.", "That check is of clean faces. Among spectators only two values were checked, water's binding among O on Ru and CO's barrier to burning among O on Rh (with 0.44 of a layer, against the measured 0.5), and the mean absolute error was 0.18 eV (20% of the mean size) in rev-vdW-DF2, 0.33 (37%) in r²SCAN+rVV10, 0.18 (21%) in optB88-vdW and 0.27 (30%) in RPBE. These are too few for a pass.", "A lower arrangement may exist. A fragment that is no step's reactant has seldom had such a start.", "Of 161 random states and tops on covered faces, a search twice as long from another seed found one lower by over 0.1 eV for 29 (18%), by 1.12 eV at most, and only a higher one for 25. It found one for 1 of the 2 that had none.", "In 14 random cases with no spin in the narrower cells, VASP's r²SCAN+rVV10 gave the saddles' heights over their two ends within 0.008 eV of this program's on average (1.0% of their mean size), and 0.04 eV at worst."], "outcome": "Its barrier is unknown, which doesn't show that the step is slow. At the top that was found, a spectator had reacted or been pushed off, or an atom of the slab had left its site. That may mean that the layer leaves it no room or reacts with it, or only that the search failed.", "notes": ["AlH3(N(CH3)3)* has no energy on this layer, as no calculation of it there had given one."], "run_times": ["a search for a fragment's layers with the learned potential PET-MAD (100 atoms): 693 s on 16 vCPUs (AMD EPYC).", "anneals by molecular dynamics, and relaxations with a learned potential, and not DFT (92 atoms): 126 s on one shared H100.", "relaxations with a learned potential, and not DFT (92 atoms): 1 s on one shared H100.", "rev-vdW-DF2 relaxation of a slab in our DFT code, 4 runs (92 atoms): 71 to 88 s each on 16 vCPUs (AMD EPYC).", "rev-vdW-DF2 single point on a slab in our DFT code, with a search for lower electronic states, 4 runs (92 to 109 atoms): 46 to 498 s each on 16 vCPUs (AMD EPYC, Intel Xeon).", "a search for a fragment's poses with the learned potential PET-MAD (101 atoms): 1,274 s on 16 vCPUs (AMD EPYC).", "a search for a step's saddles with the learned potential PET-MAD, 2 runs (101 to 109 atoms): 1,326 to 2,528 s each on 16 vCPUs (AMD EPYC).", "a search for a fragment's poses among spectators with the learned potential PET-MAD (109 atoms): 965 s on 16 vCPUs (AMD EPYC).", "rev-vdW-DF2 search for a saddle and its ends in our DFT code, with the learned potential PET-MAD choosing the steps (109 atoms): 912 s on 16 vCPUs (Intel Xeon).", "r²SCAN+rVV10 single point on a slab in our DFT code, with a search for lower electronic states, 2 runs (92 to 109 atoms): 138 to 211 s each on 16 vCPUs (AMD EPYC, Intel Xeon).", "optB88-vdW single point on a slab in our DFT code, with a search for lower electronic states, 2 runs (92 to 109 atoms): 41 to 46 s each on 16 vCPUs (AMD EPYC, Intel Xeon).", "RPBE single point on a slab in our DFT code, with a search for lower electronic states, 2 runs (92 to 109 atoms): 28 to 42 s each on 16 vCPUs (AMD EPYC).", "rev-vdW-DF2 force constants of an adsorbate by finite differences in our DFT code, 3 runs (109 atoms): 594 to 1,129 s each on 16 vCPUs (AMD EPYC, Intel Xeon)."]}